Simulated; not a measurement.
{"property": "migration barrier, by several methods", "host": "BeO", "host_structure": "wurtzite", "defect": "interstitial N", "charge": -3, "unpaired_electrons": 0, "definition": "The highest point of the lowest path that was found on which the guest can travel without end in at least one direction, counted from the defect's lowest form (a form is a relaxed local minimum), at a fixed charge and spin. As for diffusion in equilibrium, the path needn't pass through that form, though a guest that starts there has to get out of it first. The guest may take a host atom's site while that atom stays beside it (within 3.3 Å for the lowest form, unless the path has a lower one, and about 4.6 Å on the way, or 0.3 Å more in the larger cell). It leaves out the energy to form the defect, and any trapping at others. That path is r²SCAN's, for travel in all three dimensions. A rough first look in r²SCAN tried the charges +3, +1, −1 and −3. This one was taken as the lowest of those over part of the gap. It needn't be the stable one at a given Fermi level.", "in_every_method": "The structures are r²SCAN's, in fixed supercells on the host's r²SCAN lattice, and the other methods' values are at those. A method shares the doubts of those that it builds on. There is no zero-point, thermal or spin–orbit term, and the two functionals have no added dispersion term. The values are for supercells with no spin polarisation, and a state with opposite moments on two parts of the defect can be lower. A charged cell has a uniform background, and no correction, which would nearly cancel in a barrier.", "check_against_measurements": "The only measured barriers of interstitials in oxides were of H, Li and He in TiO₂, SnO₂ and In₂O₃. The methods agreed far better with each other than with those. The search can miss a lower form or path, which no later method would mend, and a measured barrier can include trapping or be along a harder direction.", "methods": [{"method": "r²SCAN", "program": "dft", "how": "Plane-wave PAW DFT, on the host's r²SCAN lattice, with the supercell fixed and all atoms free. Forms were relaxed from many starts and joined by climbing-image elastic bands, in r²SCAN at 420 eV, in 144 sites with one mean-value k-point. The search then went on from its low forms and hops in 432 sites with the Γ point. In all it took 218 relaxations and 195 bands in r²SCAN. r²SCAN's barrier is from single points on the deciding structures, at 520 eV with one mean-value k-point. Those runs were made earlier, and aren't among the times below.", "known_error": "It missed 5 measured barriers in oxides by 0.42 eV on average (at worst 1.16 too low).", "barrier_eV": 2.94}, {"method": "HSE06", "program": "dft", "how": "r²SCAN's value, plus the change from r²SCAN to HSE06 in self-consistent single points, in 144 sites at 520 eV with one mean-value k-point.", "known_error": "It missed 5 measured barriers in oxides by 0.44 eV on average (at worst 1.17 too low).", "barrier_eV": 2.91}, {"method": "RPA+ on r²SCAN's orbitals", "program": "dft", "how": "r²SCAN's value, plus the change from r²SCAN to exact exchange with random-phase correlation and a local short-range correction, evaluated once on r²SCAN's orbitals. That is for the whole cell of 144 sites at 500 eV, without the cores' correlation, at the one k-point (½, ½, 0).", "known_error": "It missed 5 measured barriers in oxides by 0.47 eV on average (at worst 1.16 too low). Another k-point moved its change by up to 0.24 eV in a test with a small gap, and by 0.03 or less in four others.", "barrier_eV": 3.01, "each_run_with_its_scf": ["16.5 minutes on 32 vCPUs, with 22 GiB", "16.9 minutes on 32 vCPUs, with 22 GiB"]}, {"method": "RPA+ on HSE06's orbitals", "program": "dft", "how": "HSE06's value, plus the change from HSE06 to exact exchange with random-phase correlation and a local short-range correction, evaluated once on HSE06's orbitals. That is for the whole cell of 144 sites at 500 eV, without the cores' correlation, at the one k-point (½, ½, 0).", "known_error": "It missed 5 measured barriers in oxides by 0.47 eV on average (at worst 1.16 too low). Other k-points moved its change by up to 0.05 eV in five hops in Si and Ge.", "barrier_eV": 3.03, "each_run_with_its_scf": ["21.0 minutes on 32 vCPUs, with 28 GiB", "25.4 minutes on 32 vCPUs, with 28 GiB"]}, {"method": "CCSD(T) embedded in RPA+", "program": "dft", "how": "The value in RPA+ on HSE06's orbitals, plus the change when coupled cluster with singles, doubles and perturbative triples replaces it for 32 electrons on and around 1 N, 3 O and 13 Be, in the same cell and at the same k-point. It keeps about 8 to 11 virtual natural orbitals for each occupied one, with an MP2 correction for more. The rest of the crystal stays in RPA+.", "known_error": "It missed 5 measured barriers in oxides by 0.46 eV on average (at worst 1.13 too low). A larger region or more virtual orbitals moved it by up to 0.03 eV in five simple closed-shell hops.", "barrier_eV": 3.03, "each_run_with_its_scf_and_rpa": ["38.8 minutes on 32 vCPUs, with 28 GiB", "38.9 minutes on 32 vCPUs, with 28 GiB"]}], "warnings_in_those_runs": {"correlation_precision": "With these settings, the correlated method runs partly below double precision."}, "structures": {"about": "r²SCAN's places in the smaller cell, in Å, of the atoms near the change, at the minimum and then at the saddle, where like atoms are paired by nearness. The saddle needn't lie beside the minimum, so the arrows needn't show a single hop, and an atom's periodic image may be nearer to the guest than the place that is shown. A star marks CCSD(T)'s region.", "unit_cell_ang": [[2.69, 0.0, 0.0], [-1.345, 2.33, 0.0], [0.0, 0.0, 4.37]], "supercell_ang": [[0.0, 9.319, 0.0], [-8.071, -4.66, 0.0], [0.0, 0.0, 13.109]], "atoms": ["N* 0.00 0.00 0.00 → 0.35 0.95 -1.40", "O* -0.16 -2.19 1.65 → -0.01 -1.70 2.17", "O* 1.34 0.82 -2.32 → 2.06 1.07 -2.85", "O* 0.69 -0.68 2.95 → -0.03 -0.08 0.59", "Be* -0.01 0.01 -1.69 → -0.34 -0.07 -2.17", "Be* 1.29 0.79 -3.97 → 1.45 0.84 -4.18", "Be* -0.06 -1.65 0.25 → -0.02 -1.60 0.51", "Be* -1.41 -2.45 2.46 → -1.37 -2.34 2.62", "Be* 0.08 0.16 1.82 → 0.02 0.02 2.19", "Be* 2.68 0.03 -1.81 → 2.77 0.09 -1.90", "Be* 1.40 0.86 0.27 → 1.16 0.83 -0.08", "Be* 1.19 -2.20 2.49 → 1.35 -2.34 2.61", "Be* 0.08 -1.33 4.24 → -0.02 -1.51 4.74", "Be* -1.39 0.80 0.34 → -1.33 0.81 0.45", "Be* -1.37 2.36 -1.79 → -0.85 1.96 -1.65", "Be* 1.33 2.37 -1.82 → 1.29 2.13 -1.93", "Be* 2.18 -0.14 2.69 → 2.66 0.05 2.59", "Be 4.02 0.81 -3.99 → 3.95 0.81 -3.93", "O 1.48 1.05 1.84 → 1.38 0.84 2.28", "O -0.08 0.12 4.87 → -0.04 0.01 4.31", "O 4.03 0.81 -2.35 → 4.22 0.82 -2.29", "O 1.38 -2.39 4.29 → 1.34 -2.32 4.25", "O 2.68 0.03 -4.50 → 2.74 -0.07 -4.70", "O -1.45 -4.04 2.04 → -1.37 -3.87 2.05", "O -1.39 0.84 2.02 → -1.45 0.86 2.14", "O -1.38 0.81 -2.31 → -1.64 0.76 -2.55", "O 2.68 3.14 -2.36 → 2.74 3.24 -2.31", "O 1.34 2.44 -0.22 → 1.40 2.48 0.04", "O -1.48 -2.36 -0.29 → -1.36 -2.31 -0.14", "O 1.37 -3.96 2.04 → 1.34 -3.88 2.05", "Be 2.67 3.14 -3.99 → 2.64 3.10 -3.94", "O 1.32 2.38 -4.49 → 1.29 2.42 -4.65", "O 2.68 -1.57 1.97 → 2.66 -1.52 2.04", "Be -1.38 -3.86 0.40 → -1.36 -3.87 0.39", "O 1.39 -2.35 -0.25 → 1.32 -2.29 -0.15", "O -0.03 3.14 -2.34 → 0.02 3.19 -2.42", "O 2.66 0.03 4.28 → 2.71 0.00 4.26", "Be 1.33 0.84 4.84 → 1.30 0.79 4.68", "Be 1.32 -3.85 0.41 → 1.34 -3.85 0.38", "O -1.33 -2.28 4.13 → -1.39 -2.32 4.26", "O -1.38 2.38 -0.16 → -1.34 2.37 -0.08", "Be 4.01 2.36 -1.80 → 4.02 2.37 -1.80", "Be -0.02 -4.64 2.55 → -0.02 -4.63 2.58", "O -0.03 0.05 -4.43 → -0.01 0.03 -4.53", "O 2.73 0.02 -0.20 → 2.68 0.05 -0.21", "O -2.70 -1.53 2.00 → -2.69 -1.52 2.05", "O 2.69 -1.52 -2.36 → 2.65 -1.50 -2.38", "O -0.02 -1.54 -2.34 → -0.07 -1.59 -2.41", "O -2.75 0.03 -0.17 → -2.69 0.05 -0.16", "Be 2.65 -1.55 4.79 → 2.68 -1.54 4.75", "O 4.01 2.36 -4.53 → 4.00 2.35 -4.53", "Be -0.02 3.14 0.37 → 0.03 3.14 0.43", "Be 2.67 -1.53 -3.98 → 2.68 -1.53 -4.02", "Be -2.72 -1.54 0.35 → -2.69 -1.51 0.39", "O -0.03 -4.63 -0.16 → -0.01 -4.61 -0.14", "Be 2.67 -1.53 0.35 → 2.66 -1.47 0.36", "Be -1.34 0.79 -3.97 → -1.45 0.83 -4.10", "Be -0.02 -1.49 -4.01 → -0.03 -1.55 -4.04", "Be 1.33 -2.31 -1.84 → 1.31 -2.26 -1.81", "Be -0.03 3.15 -3.98 → -0.03 3.14 -4.01", "Be 1.37 2.42 2.54 → 1.34 2.35 2.58", "Be -1.43 0.86 4.85 → -1.35 0.79 4.74", "Be -2.67 0.02 2.56 → -2.72 0.04 2.60", "Be -2.72 0.03 -1.80 → -2.81 0.04 -1.83", "Be -1.39 -2.32 -1.86 → -1.39 -2.34 -1.80"]}, "run_times": ["r²SCAN single point, in the DFT code, 2 runs (145 atoms): 9 to 10 s each on 16 vCPUs (AMD EPYC).", "HSE06 single point, in the DFT code, 2 runs (145 atoms): 39 to 49 s each on 16 vCPUs (AMD EPYC).", "RPA+ single point on r²SCAN's orbitals, in the DFT code, 2 runs (145 atoms): 993 to 1,015 s each on 32 vCPUs (AMD EPYC).", "RPA+ single point on HSE06's orbitals, in the DFT code, 2 runs (145 atoms): 1,262 to 1,528 s each on 32 vCPUs (AMD EPYC).", "CCSD(T) within RPA+ single point on HSE06's orbitals, in the DFT code, 2 runs (145 atoms): 2,332 s each on 32 vCPUs (AMD EPYC)."]}